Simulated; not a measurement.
{"formula": "La6Sb2TeS3", "space_group": "C2/m", "property": "plasma frequency and Fermi velocity", "method": {"name": "r²SCAN+rVV10", "program": "The DFT code and BoltzTraP2 26.3.1", "known_error": "In our tests on 28 metals, its plasma frequencies missed the measured ones by 13% in the median and were mostly too high, most of all in the magnets Fe and FeSn, at 1.7 and 2.6 times the measured."}, "notes": ["BoltzTraP2 interpolated the bands from 3554 irreducible k-points. The sums over the Fermi surface are at 300 K, without spin–orbit coupling. The plasma frequency is Drude's, unscreened. All electrons are taken to have one mean free path λ, which isn't calculated. Correlations that make electrons heavier are left out."], "structure": {"cell": {"a": 19.085, "b": 4.368, "c": 8.77, "beta": 103.49}, "sites": [["La", "4i", 0.1619, 0, 0.5956], ["La", "4i", 0.1739, 0, 0.0716], ["La", "4i", 0.4944, 0, 0.2701], ["Sb", "4i", 0.3343, 0, 0.6686], ["Te", "2a", 0, 0, 0], ["S", "2c", 0, 0, 0.5], ["S", "4i", 0.3336, 0, 0.1659]], "relaxed_in": "r²SCAN+rVV10", "starting_structure": "a calculated one from the Alexandria database"}, "values": {"plasma_frequency_eV": 2.71, "rms_fermi_velocity_1e5_m_per_s": 4.36, "resistivity_times_mean_free_path_1e-16_ohm_m2": 30.6, "lowest_plasma_frequency_eV": 2.64, "highest_plasma_frequency_eV": 2.78, "resistivity_times_mean_free_path_along_best_axis_1e-16_ohm_m2": 29.5, "resistivity_times_mean_free_path_along_worst_axis_1e-16_ohm_m2": 31.8}, "ground_state": {"method": "r²SCAN+rVV10", "program": "dft", "energy_above_hull_meV_per_atom": 48, "magnetic_order": "none"}, "notes_on_the_results": {"notes": ["The plasma frequency is 2.78 eV along b, 2.71 at 20° from [101] and 2.64 at 22° from [10−1], with a root mean square of 2.71. On their own k-mesh, these sums have 0.44 states per eV and atom at the Fermi level.", "The resistivity times λ is 29.5 × 10⁻¹⁶ Ω m² along b, 30.6 at 12° from the normal to the bc plane and 31.8 at 12° from c, with a harmonic mean of 30.6."]}, "run_times": {"this_property": ["r²SCAN+rVV10 single point with band energies, 11 runs (12 atoms, 135 k-points): from 19 s (bands at 168 k-points) to 87 s (bands at 1,171 k-points) on 16 vCPUs (AMD EPYC), summing to 8.9 min.", "BoltzTraP2, band interpolation and Boltzmann transport, 4 runs (12 atoms, 5 bands): from 2 s (69 irreducible k-points) to 12 s (1,171 irreducible k-points) on 4 vCPUs, summing to 21 s.", "BoltzTraP2, band interpolation and Boltzmann transport (12 atoms, 5 bands, 3,554 irreducible k-points): 27 s on 32 vCPUs (Intel Xeon).", "Together these used 2.6 vCPU-hours."]}}